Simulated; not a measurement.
{"formula": "Si", "space_group": "Fd-3m", "property": "relaxed structure and ground state", "method": {"name": "PBE0", "program": "dft", "in_general": "The crystal is relaxed with density functional theory in a plane-wave PAW code, using PBE0, a hybrid functional with a quarter of exact exchange, with spin. DFT starts from a learned potential's guess (PET-MAD or PET-OMat) where that lies near the starting structure, and from the starting structure too where the guess goes far. A few collinear magnetic orders are tried wherever a moment survives, and the relaxation keeps the starting symmetry unless such an order lowers it. All this is at 0 K, for perfectly ordered crystals, without zero-point energy, spin–orbit coupling, a Hubbard U or long-range dispersion forces. Here r²SCAN relaxes each crystal first and searches its magnetic orders. PBE0 then relaxes it again on a coarser k-mesh, and its energy is corrected to the usual mesh by the change that r²SCAN shows between the two. In HSE06, where we tested it, that leaves an error of about 2 meV per atom in an insulator, and up to 20 in a metal. Where both functionals give a crystal no moments and a gap of over 0.15 eV, and r²SCAN shows that the coarser mesh displaces its structure, that is corrected in the same way."}, "values": {"volume_Å3_per_atom": 20.11, "density_g_per_cm3": 2.32, "formation_energy_eV_per_atom": 0.0, "band_gap_eV": 1.78, "least_direct_gap_eV": 3.96, "magnetic_order": "none"}, "structure": {"origin_choice": 2, "cell": {"a": 5.439}, "sites": [["Si", "8a", 0.125, 0.125, 0.125]], "relaxed_in": "PBE0", "starting_structure": "a measured one from the Crystallography Open Database", "before_relaxation": {"space_group": "Fd-3m", "origin_choice": 2, "cell": {"a": 5.431}, "sites": [["Si", "8a", 0.125, 0.125, 0.125]]}}, "measured": ["Measured at an unlisted temperature: a = 5.431 Å (Nyman et al., Journal of the American Chemical Society, 2009; COD 4104917). The relaxed volume is 0.4% larger."], "notes_on_the_results": {"notes": ["Relaxed Si: space group Fd-3m, 2 atoms in the primitive cell, 20.11 Å³ per atom, 2.32 g/cm³", "Neighbours: Si has 4 Si at 2.36 Å [tetrahedron].", "Formation energy: 0.000 eV per atom, from Si (space group Fd-3m).", "Magnetism: no moments.", "r²SCAN had relaxed the crystal to 20.17 Å³ per atom.", "Band gap (PBE0): 1.78 eV, indirect, from Γ to a point near k = (0.86, 0, 0). The least direct gap is 3.96 eV, at Γ. On this structure r²SCAN's gap is 0.77 eV, and its least direct gap is 2.74 eV. Here k is in the reciprocal axes of the conventional cell."]}, "run_times": {"this_calculation": ["r²SCAN single point, 4 runs (2 atoms): from 1 s (6×6×6 k-mesh, spin-polarised) to 2 s (1,024 k-points) on 4 vCPUs (Intel Xeon), summing to 5 s.", "r²SCAN relaxation (2 atoms, 432 k-points, 3 steps): 2 s on 4 vCPUs (Intel Xeon).", "PBE0 relaxation (2 atoms, 6×6×6 k-mesh, 3 steps): 20 s on 16 vCPUs (Intel Xeon).", "r²SCAN single point with band energies, 2 runs (2 atoms, 8×8×8 k-mesh): 1 s (bands at 109 k-points) and 1 s (bands at 8 k-points) on 4 vCPUs (Intel Xeon).", "PBE0 single point (2 atoms, 7×7×7 k-mesh): 3 s on 16 vCPUs (Intel Xeon).", "PBE0 single point with band energies (2 atoms, 7×7×7 k-mesh, bands at 2 k-points): 3 s on 16 vCPUs (Intel Xeon).", "Together these used 7.5 vCPU-minutes."]}}